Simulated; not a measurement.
{"formula": "KAg2Sb2", "space_group": "C2/m", "property": "electric field gradients and quadrupole couplings", "method": {"name": "r²SCAN+rVV10", "program": "dft", "known_error": "In our tests on 74 crystals, 83 quadrupole couplings of various elements lay typically 10% from the measured ones, and within 25% four times in five, though small ones can be far off."}, "notes": ["The gradients are for atoms at rest. Vzz is the tensor's principal value of largest size. A coupling is the size of eQVzz/h, for the isotope's tabulated quadrupole moment Q (Stone, IAEA, INDC(NDS)-0833, 2021).", "Spin–orbit coupling is left out, which can move the gradients at and beside Sb. In our tests it moved some heavy elements' by next to nothing, and Bi's in Bi₂Se₃ by over half."], "caution": "Some of these results are doubtful; see the notes after them.", "values": {"sites": {"K": {"Vzz_1e21_V_per_m2": -0.15, "asymmetry": 0.7, "isotope": "39K", "quadrupole_coupling_size_MHz": 0.22, "highest_NQR_line_MHz": 0.119}, "Ag": {"Vzz_1e21_V_per_m2": 2.55, "asymmetry": 0.38}, "Sb": {"Vzz_1e21_V_per_m2": 21.4, "asymmetry": 0.18, "Vzz_axis": "towards a neighbouring Sb", "isotope": "121Sb", "quadrupole_coupling_size_MHz": 282, "highest_NQR_line_MHz": 83.9}}}, "structure": {"cell": {"a": 12.27, "b": 4.725, "c": 4.864, "beta": 110.97}, "sites": [["K", "2a", 0, 0, 0], ["Ag", "4i", 0.2486, 0, 0.8114], ["Sb", "4i", 0.3768, 0, 0.4192]], "relaxed_in": "r²SCAN+rVV10", "starting_structure": "a guess, made by putting other elements into another crystal's structure, and relaxing or resizing it with learned potentials"}, "ground_state": {"method": "r²SCAN+rVV10", "program": "dft", "energy_above_hull_meV_per_atom": 0, "magnetic_order": "none"}, "notes_on_the_results": {"notes": ["By Löwdin's projections, Sb's p orbital along the axis of Vzz holds 1.05 electrons, and the two across it 1.42 each on average. These counts move charge from anions to cations, so they compare only between sites with like neighbours, and to about 0.03 electron. In our tests such counts followed large changes of a gradient, but not always those of about 10%.", "At K and Ag, a coarser mesh of k-points may change the gradient by up to a quarter, or by 0.04 × 10²¹ V/m² where it is small.", "The remaining notes are on the crystal's structure and ground state.", "Learned potentials relaxed some other structures of this formula and put them higher, and DFT didn't calculate them, so one may still be lower."]}, "run_times": {"this_property": ["r²SCAN+rVV10 single point with electric field gradients, 2 runs (5 atoms): 23 s (1,620 k-points) and 32 s (3,087 k-points) on 16 vCPUs (Intel Xeon).", "r²SCAN+rVV10 single point (5 atoms, 768 k-points): 21 s on 16 vCPUs (Intel Xeon).", "Together these used 20 vCPU-minutes."]}}